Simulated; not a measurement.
{"material": "amorphous Si₈₆B₁₄ oxide", "nominal_atomic_percent": {"B": 4.78, "O": 65.87, "Si": 29.35}, "how_its_cells_were_made": "The learned potential PET-MAD-S 1.6 cooled 6 melts of about 99 atoms (starting temperature 4400 to 4500 K) at 120 K/ps, with its pressure corrected to DFT's, to 45% of their starting temperature, and then to 300 K in a few ps. VASP, in r²SCAN+rVV10 without spin, then relaxed each glass's atoms and volume at 0 K. Springs kept the hot anions from pairing. So fast a quench leaves more disorder than a real glass has, and the composition may really crystallise or unmix.", "cells": 6, "density": {"method": "The volume that VASP's r²SCAN+rVV10 gave after the learned potential's quench.", "known_error": "It was 4% from the measured density (root mean square) in 45 oxide glasses and dense films.", "g_per_cm3": 2.17}, "thermal_conductivity": {"method": "Calculated by the harmonic theory of Allen and Feldman, in r²SCAN+rVV10 without spin, by our plane-wave PAW DFT code. That relaxed each cell's atoms again at its volume, to 0.003 eV/Å, and found its force constants by perturbation theory, at 500 eV and Γ. They were interpolated to 4×4×4 wavevectors, with the long-ranged forces of the Born charges. A mode's diffusivity sums its couplings to the others by the heat flux, and we gave that sum's delta function a Gaussian's standard deviation of 1.6 meV, which is four spacings of the lower half of the modes. The modes have Bose–Einstein statistics, and the structure is frozen at every temperature. Anharmonicity, the long free paths of sound waves, any electrons' heat and a film's interfaces are left out.", "known_error": "It usually reads low, and it failed its check on films. For about 55 bulk oxide glasses at room temperature, it gave a median 0.8 of the measured value, and 0.65 to 1.1 for eight in ten. About a quarter of those were measured as diffusivities, which we multiplied by our own heat capacities. For 19 oxide and nitride films the median was 0.8 too, but that range was 0.5 to 1.6, and it predicted the changes between one laboratory's films no better than assuming none. In–Zn and In–Ga–Zn oxides read 0.45 to 0.75, and no oxide of Hf or Zr could be checked. Other temperatures are nearly unchecked, and the cold values can be much lower still, as Si₃N₄'s was at 100 K.", "numerical_tests": "In tests on three to fourteen oxide cells each, other k-points, a higher cutoff or HSE06 moved the value at 300 K by under 2%. Twice the atoms moved Al₂O₃'s by 2%, and SiO₂'s by −1 ± 8%. VASP's force constants, with our own sum, agreed within 3% in two cells.", "at_300_k_w_per_m_k": 0.876, "its_standard_error_over_the_cells": 0.02, "by_cell_at_300_k_w_per_m_k": {"1": 0.979, "2": 0.898, "3": 0.839, "4": 0.821, "5": 0.875, "6": 0.842}, "thermal_diffusivity_at_300_k_mm2_per_s": 0.541, "by_temperature_w_per_m_k": {"100 K": 0.437, "150 K": 0.605, "200 K": 0.723, "250 K": 0.81, "300 K": 0.876, "400 K": 0.967, "500 K": 1.03, "600 K": 1.06}}, "minimum_thermal_conductivity": {"method": "Cahill and Pohl's formula, for comparison, with the speeds of sound from Voigt's averages of VASP's r²SCAN+rVV10 elastic constants. For those a learned potential proposed how the ions follow a strain.", "known_error": "For about 75 oxides and nitrides, the value at 300 K was a median 1.0 times the measured one, and 0.7 to 1.6 for eight in ten. Such cells' Young's moduli average about a fifth under the measured ones, so the speeds are probably a tenth low.", "longitudinal_and_transverse_speeds_km_per_s": [5.55, 3.34], "at_300_k_w_per_m_k": 1.0, "at_high_temperature_w_per_m_k": 1.1}, "thermodynamics": {"method": "Our harmonic sums over the same r²SCAN+rVV10 modes of our DFT code, at constant volume.", "known_error": "They weren't checked against measurements. They leave out anharmonicity, expansion, the glass transition and the configurational entropy.", "heat_capacity_j_per_g_k": {"100 K": 0.265, "150 K": 0.414, "200 K": 0.542, "250 K": 0.651, "300 K": 0.744, "400 K": 0.89, "500 K": 0.992, "600 K": 1.06}, "vibrational_entropy_at_300_k_j_per_k_and_mole_of_atoms": 13.8, "zero_point_energy_mev_per_atom": 108.0}, "vibrations": {"method": "Our sums over the same harmonic r²SCAN+rVV10 modes and Allen–Feldman diffusivities of our DFT code, with the cells pooled. A participation ratio is 1 where all atoms share a mode's energy equally.", "known_error": "They weren't checked against measurements. In four cells of various glasses, VASP's wavenumbers agreed within about 5 cm⁻¹ (root mean square). So small a cell describes the lowest band poorly, and overstates a localised mode's participation ratio.", "columns": ["per cent of the modes", "their mean diffusivity in mm²/s", "per cent of the conductivity at 300 K", "their mean participation ratio at Γ", "per cent of the infrared intensity at Γ, by the Born charges of every cell"], "by_wavenumber_per_cm": {"0 to 100": [6.4, 0.95, 19.4, 0.5, 0.0], "100 to 200": [10.8, 0.788, 26.1, 0.49, 0.1], "200 to 300": [10.8, 0.641, 19.8, 0.48, 0.5], "300 to 400": [12.6, 0.474, 15.3, 0.48, 2.7], "400 to 500": [11.3, 0.341, 8.6, 0.45, 9.4], "500 to 600": [5.3, 0.259, 2.5, 0.38, 2.4], "600 to 700": [5.5, 0.336, 2.8, 0.3, 2.7], "700 to 800": [5.9, 0.352, 2.5, 0.32, 2.9], "800 to 900": [7.3, 0.173, 1.2, 0.25, 5.6], "900 to 1000": [4.2, 0.061, 0.2, 0.1, 9.4], "1000 to 1100": [7.7, 0.159, 0.6, 0.19, 37.8], "1100 to 1200": [7.0, 0.259, 0.7, 0.22, 12.7], "1200 to 1300": [2.5, 0.157, 0.1, 0.09, 3.7], "1300 to 1400": [1.9, 0.187, 0.1, 0.06, 7.8], "1400 to 1500": [0.9, 0.148, 0.0, 0.05, 2.2]}}, "dielectric_response": {"method": "Perturbation theory in r²SCAN+rVV10 by our DFT code, on a shifted 2×2×2 mesh, with the ions' part from the harmonic modes at Γ. One soft mode can dominate that part in a cell, so these are medians over every cell.", "known_error": "These weren't themselves checked against measurements. In 356 oxide cells both constants were a median 2% above those of a method in VASP, whose static constant erred by about 25% against measured oxides. That one was 1.6 to 1.8 times too high for five of nine films with much La or Zr, and only 0.4 to 0.6 of the four highest measured constants, those of Nb₂O₅, SrTa₂O₆, LaLuO₃ and a bismuth borate.", "electronic_dielectric_constant": 2.14, "static_dielectric_constant": 3.73, "mean_born_charges_e": {"B": 2.19, "O": -1.58, "Si": 3.19}}, "run_times": ["r²SCAN+rVV10 relaxation, perturbation theory with a field and Allen–Feldman sums in our DFT code, 6 runs (97 to 102 atoms): 365 to 440 s each on 16 vCPUs (AMD EPYC, Intel Xeon)."]}